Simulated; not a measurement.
{"formula": "BaGa2GeSe6", "space_group": "P1", "property": "lattice thermal conductivity", "of": {"temperature_K": 300}, "method": {"name": "the phonons' Boltzmann equation with three-phonon, four-phonon and isotope scattering, and wave-like tunnelling between branches, on forces from r²SCAN+rVV10", "program": "The DFT code, phono3py 4.13 and FourPhonon 1.3, with our own scripts for the force constants", "known_error": "In our test of r²SCAN near 300 K on 44 crystals that are bonded in three dimensions, it lay typically 13% above single crystals' measured values and 50% above polycrystals', and one in ten was off by a factor of 2."}, "notes": ["The crystal is taken as perfectly ordered, and any mixing of its elements on one kind of site, as in a solid solution, would usually lower the conductivity, and greatly if their masses differ widely.", "The conductivity is a mean over directions, for the perfect lattice as it is at 0 K, whether or not that survives to this temperature.", "The force constants were fitted to the forces in 296 randomly displaced supercells, with Born charges found by perturbation theory with r²SCAN.", "The strongest bonds set the cubic forces' share, which says little of a loosely held atom.", "The carriers' medians are weighted by the heat that each mode carries, and that of the free path needn't be the product of the other two. These medians follow whichever modes still carry the heat, so more scattering can raise them.", "Branches are counted from the lowest at each wavevector.", "The phonons' mesh has 891 wavevectors, and a listed mode's share of the heat is that of all its equivalent wavevectors together. The modes nearest Γ also stand for the longer waves that the mesh misses, so their shares, and those of the lowest frequencies, depend on the mesh.", "Tunnelling between branches is in the conductivity, and is left out of the shares of the heat and of the medians.", "An element's sites are numbered in the order in which the structure lists them.", "Wavevectors q are in the reciprocal axes of the conventional cell.", "The remaining notes are on the crystal's structure and ground state.", "The gap in r²SCAN+rVV10 is typically 20 to 30% too narrow, by our tests."], "structure": {"cell": {"a": 6.482, "b": 6.543, "c": 6.621, "alpha": 99.33, "beta": 102.23, "gamma": 99.08}, "sites": [["Ba", "1a", 0, 0, 0], ["Ga", "1a", 0.5412, 0.394, 0.8313], ["Ga", "1a", 0.806, 0.5329, 0.4162], ["Ge", "1a", 0.389, 0.8206, 0.5576], ["Se", "1a", 0.1259, 0.5893, 0.2783], ["Se", "1a", 0.2496, 0.1347, 0.5843], ["Se", "1a", 0.4455, 0.7372, 0.8956], ["Se", "1a", 0.5755, 0.2554, 0.1467], ["Se", "1a", 0.7219, 0.881, 0.4672], ["Se", "1a", 0.8866, 0.4474, 0.7573]], "relaxed_in": "r²SCAN+rVV10", "starting_structure": "a calculated one from the Materials Project"}, "values": {"conductivity_W_per_m_K": 0.8, "conductivity_by_axis_W_per_m_K": {"a": 0.78, "b": 0.81, "c": 0.75}, "principal_conductivities_W_per_m_K": [0.73, 0.76, 0.91], "isotopically_pure_conductivity_W_per_m_K": 0.82, "conductivity_in_100_nm_grains_W_per_m_K": 0.67, "conductivity_by_axis_within_one_100_nm_grain_W_per_m_K": {"a": 0.66, "b": 0.68, "c": 0.63}, "frequency_below_which_heat_is_carried_in_100_nm_grains_cm-1": {"50%": 32, "90%": 113}, "percent_of_heat_by_the_lowest_three_branches_in_100_nm_grains": 71, "lattice_thermal_diffusivity_mm2_per_s": 0.54, "isochoric_heat_capacity_MJ_per_m3_K": 1.48, "heat_carriers": {"median_free_path_nm": 14, "median_speed_km_per_s": 1.8, "median_lifetime_ps": 7.3, "percent_of_heat_capacity_that_carries_half_the_heat": 0.8}, "frequency_below_which_heat_is_carried_cm-1": {"50%": 28, "90%": 106}, "percent_of_heat_by_frequency_cm-1": {"0 to 20": 25, "20 to 40": 46, "40 to 60": 9, "60 to 80": 6, "80 to 100": 3, "100 to 120": 5, "120 to 140": 3, "over 140": 4}, "percent_of_heat_by_branch": {"1": 25, "2": 26, "3": 25, "4": 1, "5": 2, "6": 1, "7 to 30": 20}, "modes_that_carry_the_most_heat": [{"branch": 3, "at": "q = (0, 1/9, 0)", "equivalent_wavevectors": 2, "frequency_cm-1": 21, "speed_km_per_s": 3.5, "lifetime_ps": 22, "percent_of_heat": 2.8}, {"branch": 3, "at": "q = (0, 0, 1/9)", "equivalent_wavevectors": 2, "frequency_cm-1": 21, "speed_km_per_s": 3.4, "lifetime_ps": 21, "percent_of_heat": 2.4}, {"branch": 3, "at": "q = (1/11, 0, 0)", "equivalent_wavevectors": 2, "frequency_cm-1": 17, "speed_km_per_s": 3.5, "lifetime_ps": 24, "percent_of_heat": 2.3}, {"branch": 3, "at": "q = (1/11, 0, −1/9)", "equivalent_wavevectors": 2, "frequency_cm-1": 20, "speed_km_per_s": 3.0, "lifetime_ps": 22, "percent_of_heat": 1.9}, {"branch": 3, "at": "q = (1/11, −1/9, 0)", "equivalent_wavevectors": 2, "frequency_cm-1": 24, "speed_km_per_s": 3.5, "lifetime_ps": 15, "percent_of_heat": 1.6}, {"branch": 2, "at": "q = (1/11, 0, −1/9)", "equivalent_wavevectors": 2, "frequency_cm-1": 15, "speed_km_per_s": 2.4, "lifetime_ps": 26, "percent_of_heat": 1.4}, {"branch": 2, "at": "q = (0, 1/9, −1/9)", "equivalent_wavevectors": 2, "frequency_cm-1": 16, "speed_km_per_s": 2.3, "lifetime_ps": 26, "percent_of_heat": 1.4}, {"branch": 2, "at": "q = (1/11, −1/9, 0)", "equivalent_wavevectors": 2, "frequency_cm-1": 14, "speed_km_per_s": 2.3, "lifetime_ps": 26, "percent_of_heat": 1.2}], "heat_capacity_weighted_anharmonic_linewidth_percent_of_frequency": 2.5, "cubic_forces_at_classical_thermal_displacements_percent_of_harmonic": 18, "four_phonon_percent_of_heat_carrying_phonons_scattering": 13, "tunnelling_percent_of_conductivity": 15}, "measured": ["Measured on BaGa2GeSe6 (R3): thermal conductivity 0.76 W/(m K) (along c, 298 K).", "Measured on BaGa2GeSe6 (R3): thermal conductivity 0.63 W/(m K) (in the basal plane, 298 K)."], "ground_state": {"method": "r²SCAN+rVV10", "program": "dft", "energy_above_hull_meV_per_atom": 0, "magnetic_order": "none"}, "notes_on_the_results": {"notes": ["The direction of the lowest principal value lies 19° from c.", "The conductivity would be 14% higher without four-phonon scattering, and unchanged in the relaxation-time approximation.", "Our own correction for the longest sound waves, which phono3py's mesh samples poorly, gives 11% of the conductivity.", "The grains' walls are taken to scatter every phonon. The conductivity in grains includes 0.12 W/(m K) of tunnelling, which was calculated again with the walls' scattering added to the modes' widths. The values by axis within one grain include tunnelling.", "Tunnelling isn't calculated again for the mean values without four-phonon scattering and with one isotope of each element, but is held at 0.12 W/(m K).", "By the fitted force constants, the lowest optical mode at Γ is 48 cm⁻¹, with 78% of its kinetic energy on Ba and 14% on Se; and the lowest mode of the waves that double the cell, at q = (0, 0, 1/2), is 28 cm⁻¹, moving the atoms mostly along a, with 47% of its kinetic energy on Se (11% on Se5 and 10% on Se3), 31% on Ba and 13% on Ga. Under 40 cm⁻¹ the fit can be off by tens of cm⁻¹, and can hide a weak instability. A mode can be low because its atoms are heavy, so these shares needn't show which atom is held most loosely.", "A separate calculation of its harmonic spectrum, by frozen waves, found no imaginary mode at its own wavevectors."]}, "run_times": {"this_property": ["Drawing of randomly displaced supercells: 2 s on 4 vCPUs (Intel Xeon).", "r²SCAN+rVV10 single point, 278 runs: from 4 s (30 atoms, 2×2×2 k-mesh) to 37 s (40 atoms, 12 k-points) on 16 vCPUs, summing to 58 min.", "r²SCAN+rVV10 single point, 22 runs: from 23 s to 46 s (both of those: 40 atoms, 4 k-points) on 4 vCPUs (Intel Xeon), summing to 11 min.", "r²SCAN DFPT permittivity and Born charges with their ground state (10 atoms, 60 k-points, further k-points of its own for the field's response): 47 s on 16 vCPUs (AMD EPYC).", "phono3py and FourPhonon, phonon Boltzmann transport with three-phonon scattering and randomly sampled four-phonon processes, after a fit of force constants to given forces (10 atoms, 891 three-phonon q-points): 9.5 min on 16 vCPUs (AMD EPYC).", "Together these used 19 vCPU-hours."]}}